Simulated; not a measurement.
{"formula": "CuH10C10P2O2I", "space_group": "C2", "property": "spin–orbit splittings at the band edges", "method": {"name": "r²SCAN with spin–orbit coupling", "program": "dft", "known_error": "In our tests on 11 semiconductors with no atom heavier than tellurium, r²SCAN's split-off energies were typically 5% under the measured ones (in Carrier and Wei, arXiv:cond-mat/0403409), while its gaps are usually too narrow, and its spin splittings have had only one test against measurement (Sakano et al., arXiv:1205.3005)."}, "notes": ["The bands, and so the gap, were made self-consistent with spin–orbit coupling, with no atom moved.", "Coordinates of k are in the reciprocal axes of the conventional cell.", "The remaining notes are on the crystal's structure and ground state.", "r²SCAN binds monovalent Cu in halides too weakly against divalent Cu and the metal, by 0.3 to 0.5 eV for each Cu atom in our tests against measurement. So it makes the real CuCl, CuBr and CuI unstable, and halides with less Cu too stable.", "r²SCAN+rVV10 puts Cu's and Ag's filled d levels too high, so such a compound's gap is typically 0.6 to 1.1 eV too narrow, and can close."], "structure": {"cell": {"a": 21.268, "b": 7.343, "c": 4.028, "beta": 91.37}, "sites": [["Cu", "2a", 0, 0.0002, 0], ["H", "4c", 0.0609, 0.4568, 0.1776], ["H", "4c", 0.12, 0.8647, 0.6324], ["H", "4c", 0.1587, 0.6186, 0.0729], ["H", "4c", 0.2458, 0.1655, 0.604], ["H", "4c", 0.2475, 0.4727, 0.809], ["C", "4c", 0.0986, 0.3865, 0.0533], ["C", "4c", 0.1538, 0.0985, 0.7557], ["C", "4c", 0.1542, 0.4774, 0.9945], ["C", "4c", 0.2045, 0.2165, 0.7267], ["C", "4c", 0.2049, 0.3948, 0.8417], ["P", "4c", 0.0849, 0.1631, 0.9502], ["O", "4c", 0.1604, 0.9279, 0.6308], ["I", "2b", 0, 0.7652, 0.5]], "relaxed_in": "r²SCAN+rVV10", "starting_structure": "a measured one from the Crystallography Open Database"}, "values": {"r²SCAN_gap_without_the_coupling_eV": 2.3, "r²SCAN_gap_with_the_coupling_eV": 2.26, "valence_top_at": "near k = (0.94, 0.06, 0)", "conduction_bottom_at": "near k = (0.14, 0.42, 0.49)", "valence_spin_splitting_meV": 5, "valence_spin_splitting_coefficient_α_eV_Å": 0.19, "conduction_spin_splitting_meV": 3}, "ground_state": {"method": "r²SCAN+rVV10", "program": "dft", "energy_above_hull_meV_per_atom": 258, "magnetic_order": "none"}, "notes_on_the_results": {"notes": ["Without the coupling, neither edge is a threefold level that lies clear of the other bands, so no split-off energy is given.", "Spins at the valence edge: the band's two branches lie 5.2 meV apart. The edge lies 0.050 Å⁻¹ from the zone-boundary point k = (1, 0, 0), where time reversal makes them meet, and 1.5 meV higher than the band there. Near that point they part by 2αk, with a linear coefficient α of 0.19 eV Å roughly along [0 0 1], 0.06 along [0 1 0], and next to nothing at right angles to both. The edge's offset is partly in a direction with less splitting, and parts the levels only as 0.014 Å⁻¹ would at the largest α. The spins keep mostly to one axis, along [1 0 −1]. Their component along it makes up 91% of their squared length, with each direction of k weighted by its splitting squared. Rashba's pattern makes up 42% of the spins' squared length, with the same weights.", "Spins at the conduction edge: the band's two branches lie 3.3 meV apart. The edge lies 0.131 Å⁻¹ from the zone-boundary point k = (0.5, 0.5, −0.5), where time reversal makes them meet, and 10 meV lower than the band there. That is more than the splitting, so the edge has been moved by something else, and no linear coefficient describes it. Close to that point the band's branches part by 2αk, with α of 0.06 eV Å roughly along [0 0 1], under 0.05 along [0 3 −1], and next to nothing at right angles to both, which doesn't count as the edge's."]}, "run_times": {"this_property": ["r²SCAN single point (26 atoms, 30 k-points): 16 s on 4 vCPUs (AMD EPYC).", "r²SCAN single point (26 atoms, 120 k-points): 18 s on 16 vCPUs (AMD EPYC).", "r²SCAN single point with band energies, 2 runs (26 atoms, 30 k-points): 10 s (bands at 21 k-points) and 14 s (bands at 67 k-points) on 16 vCPUs (AMD EPYC).", "r²SCAN+SOC single point with band energies (26 atoms, 30 k-points, with a search for the band edges over many further k-points): 62 s on 16 vCPUs (AMD EPYC).", "Together these used 29 vCPU-minutes."]}}